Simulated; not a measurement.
{"formula": "TaCoGe", "space_group": "F-43m", "property": "large polarons", "method": {"name": "r²SCAN, by Fröhlich's model and Feynman's solution of it, from the band masses, the Born charges and the vibrations at Γ", "program": "dft", "known_error": "In our tests on six simple semiconductors and halides, the electrons' coupling lay within 20% of the value that follows from measurements in five (listed by Devreese, arXiv:cond-mat/0004497) and was half of it in CuCl (whose measured phonon we took from memory), and holes, edges of d or f bands and compounds of Pb, Bi or Po weren't tested."}, "notes": ["Spin–orbit coupling is left out. Where an edge is made of the levels of Ta, other than s levels, it can change that carrier's mass severalfold, and the other values change with the mass.", "Masses are in electron masses, at the polar phonons' energy from each band edge, and α is the Fröhlich coupling. The model leaves out short-range forces, which can trap a carrier whatever its α.", "The remaining notes are on the crystal's structure and ground state.", "In an intermetallic compound, boride, carbide or silicide of a transition metal, the gap in r²SCAN can be too wide as well as too narrow."], "caution": "Some of these results are doubtful; see the notes after them.", "values": {"electron_frohlich_coupling": 0.403, "electron_polaron_binding_meV": 17, "electron_polaron_mass_m_e": 1.6, "hole_frohlich_coupling": 0.365, "hole_polaron_binding_meV": 16, "hole_polaron_mass_m_e": 1.3, "mean_longitudinal_polar_phonon_meV": 43}, "structure": {"cell": {"a": 5.663}, "sites": [["Ta", "4a", 0, 0, 0], ["Co", "4c", 0.25, 0.25, 0.25], ["Ge", "4b", 0.5, 0.5, 0.5]], "relaxed_in": "r²SCAN", "starting_structure": "a calculated one from the Alexandria database"}, "ground_state": {"method": "r²SCAN", "program": "dft", "energy_above_hull_meV_per_atom": 0, "magnetic_order": "none"}, "notes_on_the_results": {"notes": ["ε∞ is 18.22 and ε₀ is 27.5, and 1/ε∞ − 1/ε₀, as a mean over directions, is 0.0185. The longitudinal polar modes that screen most lie at about 43 meV.", "Electrons, at X: the conductivity mass is 1.5, and α uses ⟨√m⟩² = 1.5. Summed over the polar modes, α is 0.40, and with a mean phonon of 43 meV the length √(ħ/2mω) is 7.7 Å. The polaron is bound by 17.2 meV, and its mass is 1.6.", "Holes, at L: the conductivity mass is 1.2, and α uses ⟨√m⟩² = 1.2, over 2 bands. Summed over the polar modes, α is 0.36, and with a mean phonon of 43 meV the length √(ħ/2mω) is 8.6 Å. The polaron is bound by 15.6 meV, and its mass is 1.3. Another valley at W, 0.09 eV further from the gap, is left out.", "With so narrow a calculated gap, ε∞ and a light band's mass can be far off, and the polarons' values with them."]}, "run_times": {"this_property": ["r²SCAN DFPT Γ-point phonons, permittivity and Born charges with their ground state (3 atoms, 7×7×7 k-mesh, further k-points of its own for the field's response): 21 s on 4 vCPUs (Intel Xeon).", "r²SCAN single point with band energies, 5 runs (3 atoms, 6×6×6 k-mesh): from 4 s (bands at 56 k-points) to 6 s (bands at 13 k-points) on 4 vCPUs (Intel Xeon), summing to 25 s.", "Together these used 3.1 vCPU-minutes."]}}